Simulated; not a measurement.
{"formula": "CeFe4Al8", "space_group": "I4/mmm", "property": "Bader charges", "method": {"name": "r²SCAN, with Bader's analysis of the density", "program": "our DFT code", "known_error": "In our tests on over 100 crystals, our DFT code's and VASP's mean charges of an element differed by 0.01 e in the median, and by about 0.3 e at most, in perchlorates, where our DFT code's match a calculation with all the electrons."}, "notes": ["Sites are numbered by element in the order of the structure's list, and are given only where an element's atoms differ by 0.05 e or more.", "A Bader charge is not an oxidation state: in a salt it's usually smaller, and in an alloy it also counts how the atoms share the space.", "Our own script averages the atoms' charges, and gives any maximum of the density on a bond between two like atoms of a non-metal or metalloid to those atoms.", "Electrons between the atoms, as in an electride, count as an atom's unless the density has a maximum there.", "The remaining notes are on the crystal's structure and ground state.", "r²SCAN leaves the 4f electron of trivalent Ce at the Fermi level, which can make an insulator a metal. A partly filled 4f shell has several states in r²SCAN, and a calculation can end in one that is up to 0.1 eV per atom above the lowest.", "r²SCAN can give a metal moments that are too large, or that the real one lacks, and can choose the wrong order."], "structure": {"cell": {"a": 8.799, "c": 4.982}, "sites": [["Ce", "2a", 0, 0, 0], ["Fe", "8f", 0.25, 0.25, 0.25], ["Al", "8i", 0.3451, 0, 0], ["Al", "8j", 0.2769, 0.5, 0]], "relaxed_in": "r²SCAN", "starting_structure": "a calculated one from the Materials Project"}, "values": {"mean_charges_e": {"Ce": 1.24, "Fe": -1.62, "Al": 0.65}, "charges_of_unlike_sites_e": {"Al1": 0.53, "Al2": 0.78}, "mean_basin_volumes_Å3": {"Ce": 19.6, "Fe": 19.0, "Al": 12.2}}, "ground_state": {"method": "r²SCAN", "program": "our DFT code", "energy_above_hull_meV_per_atom": 0, "magnetic_order": "ferrimagnetic"}, "run_times": {"this_property": ["Our DFT code, r²SCAN single point with Bader charges (13 atoms, 500 k-points, spin-polarised): 51 s on 16 vCPUs (AMD EPYC)."]}}